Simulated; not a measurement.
{"formula": "WMoSe3S", "space_group": "P-6m2", "property": "large polarons", "method": {"name": "r²SCAN+rVV10, by Fröhlich's model and Feynman's solution of it, from the band masses, the Born charges and the vibrations at Γ, with the response to a field in r²SCAN", "program": "dft", "known_error": "In our tests on six simple semiconductors and halides, the electrons' coupling lay within 20% of the value that follows from measurements in five (listed by Devreese, arXiv:cond-mat/0004497) and was half of it in CuCl (whose measured phonon we took from memory), and holes, edges of d or f bands and compounds of Pb, Bi or Po weren't tested."}, "notes": ["Spin–orbit coupling is left out. Where an edge is made of the levels of W or Se, other than s levels, it can change that carrier's mass severalfold, and the other values change with the mass.", "Masses are in electron masses, at the polar phonons' energy from each band edge, and α is the Fröhlich coupling. The model leaves out short-range forces, which can trap a carrier whatever its α."], "caution": "Some of these results are doubtful; see the notes after them.", "structure": {"cell": {"a": 3.267, "c": 25.942}, "sites": [["W", "1a", 0, 0, 0], ["W", "1b", 0, 0, 0.5], ["Mo", "2h", "1/3", "2/3", 0.2458], ["Se", "2g", 0, 0, 0.1814], ["Se", "2g", 0, 0, 0.3102], ["Se", "2h", "1/3", "2/3", 0.4353], ["S", "2h", "1/3", "2/3", 0.059]], "relaxed_in": "r²SCAN+rVV10", "starting_structure": "a calculated one from the Alexandria database"}, "values": {"electron_frohlich_coupling": null, "electron_polaron_binding_meV": null, "electron_polaron_mass_m_e": null, "hole_frohlich_coupling": 0.023, "hole_polaron_binding_meV": 0.82, "hole_polaron_mass_m_e": 0.88, "mean_longitudinal_polar_phonon_meV": 36}, "ground_state": {"method": "r²SCAN+rVV10", "program": "dft", "energy_above_hull_meV_per_atom": 11, "magnetic_order": "none"}, "notes_on_the_results": {"notes": ["ε∞ is 12.07 and ε₀ is 12.3, and 1/ε∞ − 1/ε₀, as a mean over directions, is 0.00128. The longitudinal polar modes that screen most lie between 31 and 42 meV.", "Electrons, at K: by our interpolation, one of their bands is flat, or curves the other way, in some direction, so no mass is given, and the model isn't applied.", "Holes, at Γ: the conductivity mass is 0.87, and α uses ⟨√m⟩² = 0.82. Summed over the polar modes, α is 0.02, and with a mean phonon of 36 meV the length √(ħ/2mω) is 11.3 Å. The polaron is bound by 0.82 meV, and its mass is 0.88.", "Each band within 0.12 eV of an edge is calculated out to 0.4 Å⁻¹ from it, and interpolated smoothly between the calculated directions. The conductivity mass is from the carriers' mean squared speed in those bands, by Boltzmann's weights. Their kT is set to two fifths of the phonons' energy, so that a parabolic band's current would be carried at that energy.", "For the coupling and the range of masses, a band is taken as a parabola in each direction, which understates α and the polaron's mass where it flattens further out. Where it doesn't reach the phonons' energy, the parabola is fitted where it comes nearest to that, and is rough. In the coupling, a split-off band counts by its Boltzmann factor at 300 K, or is left out if it's over 0.04 eV away and flat in some direction. A polaron's mass is the conductivity mass times the factor that Feynman's whole solution gives for the ellipsoid that best fits its band.", "The lowest vibration at Γ, at 16 cm⁻¹, is too near zero to tell whether the crystal would distort.", "With so narrow a calculated gap, ε∞ and a light band's mass can be far off, and the polarons' values with them.", "The remaining notes are on the crystal's structure and ground state.", "The crystal's relaxation began in space group P3m1 with 12 atoms in the primitive cell, and ended within 0.03 Å of the higher symmetry of space group P-6m2.", "At its size, the gap in r²SCAN+rVV10 is typically 20 to 40% too narrow, by our tests, and can be under half the real one."]}, "run_times": {"this_property": ["r²SCAN+rVV10 finite-difference Γ-point phonons with their ground state (12 atoms, 200 k-points): 3.8 min on 16 vCPUs (Intel Xeon).", "r²SCAN DFPT permittivity and Born charges with their ground state (12 atoms, 200 k-points, 392-point k-mesh for the density and further k-points of its own for the field's response): 47 s on 16 vCPUs (AMD EPYC).", "r²SCAN+rVV10 single point with band energies, 2 runs (12 atoms, 200 k-points): 15 s (bands at 56 k-points) and 18 s (bands at 42 k-points) on 16 vCPUs (Intel Xeon).", "r²SCAN+rVV10 single point with band energies (12 atoms, 200 k-points, bands at 169 k-points): 60 s on 4 vCPUs (Intel Xeon).", "Together these used 85 vCPU-minutes."]}}